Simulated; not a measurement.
{"formula": "La6FeBr10", "space_group": "P4_1", "property": "Bader charges", "method": {"name": "r²SCAN+rVV10, with Bader's analysis of the density", "program": "our DFT code", "known_error": "In our tests on over 100 crystals, our DFT code's and VASP's mean charges of an element differed by 0.01 e in the median, and by about 0.3 e at most, in perchlorates, where our DFT code's match a calculation with all the electrons."}, "notes": ["Sites are numbered by element in the order of the structure's list, and are given only where an element's atoms differ by 0.05 e or more.", "A Bader charge is not an oxidation state: in a salt it's usually smaller, and in an alloy it also counts how the atoms share the space.", "Our own script averages the atoms' charges, and gives any maximum of the density on a bond between two like atoms of a non-metal or metalloid to those atoms."], "caution": "The crystal's structure or ground state is in some doubt; see the notes after the results.", "values": {"mean_charges_e": {"La": 1.55, "Fe": -1.85, "Br": -0.74}, "charges_of_unlike_sites_e": {"La1": 1.65, "La2": 1.38, "La3": 1.26, "La4": 1.68, "La5": 1.63, "La6": 1.68}, "mean_basin_volumes_Å3": {"La": 24.1, "Fe": 25.3, "Br": 34.1}}, "structure": {"cell": {"a": 8.277, "c": 29.835}, "sites": [["La", "4a", 0.0953, 0.3001, 0], ["La", "4a", 0.1201, 0.3496, 0.8713], ["La", "4a", 0.1965, 0.3922, 0.4856], ["La", "4a", 0.2131, 0.3119, 0.3577], ["La", "4a", 0.2052, 0.7365, 0.9304], ["La", "4a", 0.2353, 0.2983, 0.6618], ["Fe", "4a", 0.0483, 0.5046, 0.43], ["Br", "4a", 0.0044, 0.0265, 0.6318], ["Br", "4a", -0.0021, 0.5256, 0.0776], ["Br", "4a", 0.0401, 0.9047, 0.0059], ["Br", "4a", 0.1393, 0.6173, 0.1863], ["Br", "4a", 0.1407, 0.6765, 0.8233], ["Br", "4a", 0.1512, 0.6672, 0.6879], ["Br", "4a", 0.1887, 0.6507, 0.3161], ["Br", "4a", 0.242, 0.2757, 0.7653], ["Br", "4a", 0.3716, 0.5593, 0.0079], ["Br", "4a", 0.4666, 0.5044, 0.8818]], "relaxed_in": "r²SCAN+rVV10", "starting_structure": "a measured one from the Crystallography Open Database"}, "ground_state": {"method": "r²SCAN+rVV10", "program": "our DFT code", "energy_above_hull_meV_per_atom": 0, "magnetic_order": "none"}, "notes_on_the_results": {"notes": ["The remaining notes are on the crystal's structure and ground state.", "Learned potentials relaxed some other structures of this formula and put them higher, and DFT didn't calculate them, so one may still be lower.", "At its size, the gap in r²SCAN+rVV10 is typically 20 to 40% too narrow, by our tests, and can be under half the real one."]}, "run_times": {"this_property": ["Our DFT code, r²SCAN+rVV10 single point with Bader charges (68 atoms, 32 k-points): 5.1 min on 16 vCPUs (Intel Xeon)."]}}